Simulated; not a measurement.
{"formula": "La8RuAu5", "space_group": "I-4", "property": "Mössbauer parameters", "of": {"nucleus": "99Ru"}, "method": {"name": "r²SCAN", "program": "dft", "known_error": "In our tests its isomer shifts missed 11 measured ones by 0.06 mm/s on average, of a range of 1.9."}, "notes": ["The parameters are for atoms at rest. Velocities are for the γ ray of 89.4 keV. The coupling is eQVzz, for the excited level's tabulated quadrupole moment Q of +231 mb (Stone, IAEA, INDC(NDS)-0833, 2021).", "The isomer shift is against Ru metal, from the density at the nucleus by a straight line that is fitted to the measured shifts of 11 sites. Four of those are complex ions, which we calculated in salts of our own choice. We haven't compared this nucleus's calculated couplings with measured ones.", "Spin–orbit coupling is left out, which can move the gradients at and beside Au. In our tests it moved some heavy elements' by next to nothing, and Bi's in Bi₂Se₃ by over half."], "structure": {"cell": {"a": 9.19, "c": 9.57}, "sites": [["La", "8g", 0.0548, 0.1802, 0.3059], ["La", "8g", 0.0649, 0.2876, 0.9421], ["Ru", "2a", 0, 0, 0], ["Au", "2c", 0, 0.5, 0.25], ["Au", "8g", 0.1148, 0.2543, 0.6178]], "relaxed_in": "r²SCAN", "starting_structure": "a calculated one from the Alexandria database"}, "values": {"sites": {"Ru": {"isomer_shift_mm_per_s": 0.26, "quadrupole_coupling_mm_per_s": -1.53, "Vzz_1e21_V_per_m2": -19.8, "asymmetry": 0, "Vzz_axis": "along c"}}}, "ground_state": {"method": "r²SCAN", "program": "dft", "energy_above_hull_meV_per_atom": 56, "magnetic_order": "none"}, "notes_on_the_results": {"notes": ["By Löwdin's projections, Ru's d orbitals hold 7.52 electrons, and dxy + dx²−y² − (dxz + dyz)/2 − dz² is −0.03, with z along the axis of Vzz. These counts move charge from anions to cations, so they compare only between sites with like neighbours, and to about 0.03 electron. A positive imbalance makes Vzz more positive, but uneven p orbitals, which aren't counted, often outweigh it."]}, "run_times": {"this_property": ["r²SCAN single point with electric field gradients, 2 runs (14 atoms): 19 s (6×6×6 k-mesh) and 41 s (500 k-points) on 16 vCPUs (AMD EPYC).", "r²SCAN single point (14 atoms, 6×6×6 k-mesh): 32 s on 16 vCPUs (AMD EPYC).", "Together these used 25 vCPU-minutes."]}}